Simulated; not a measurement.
{"formula": "Cs3Sb2Cl9", "space_group": "P-3m1", "property": "electronic permittivity and Born charges", "method": {"name": "HSE06 perturbation theory, with the ions held, on the structure from r²SCAN+rVV10", "program": "dft", "known_error": "In our tests of HSE06 on 19 crystals without moments, the electronic permittivity was typically 2% from the measured one, and at worst 35% too low."}, "notes": ["The indices and the reflectance, at normal incidence, hold well below the gap and above the vibrations, and the polarisability is by Clausius and Mossotti's relation. A single permittivity is a mean over directions, and the single index and the reflectance follow from the mean electronic permittivity. The principal indices are listed lowest first, and the birefringence is their spread.", "Tensors have x along a and y in the plane of a and b, and a Born tensor is that of the atom at its site's listed position, with a row for each direction of the field. An element's sites are numbered in the structure's order.", "The structure's stability wasn't tested in HSE06.", "The values leave out spin–orbit coupling.", "The remaining notes are on the crystal's structure and ground state.", "The gap of a halide in r²SCAN+rVV10 is typically 25 to 35% too narrow, by our tests.", "With spin–orbit coupling a gap in r²SCAN+rVV10 is usually too narrow, so it needn't be nearer the real one than the gap without."], "structure": {"cell": {"a": 7.497, "c": 9.231}, "sites": [["Cs", "1a", 0, 0, 0], ["Cs", "2d", "1/3", "2/3", 0.3311], ["Sb", "2d", "1/3", "2/3", 0.8094], ["Cl", "3e", 0.5, 0, 0], ["Cl", "6i", 0.1714, 0.8286, 0.6611]], "relaxed_in": "r²SCAN+rVV10", "starting_structure": "a calculated one from the Materials Project"}, "values": {"electronic_permittivity": 3.49, "refractive_index": 1.87, "principal_refractive_indices": [1.861, 1.871, 1.871], "birefringence": 0.01, "reflectance_below_the_gap": 0.092, "electronic_polarisability_Å3_per_formula_unit": 48.6, "electronic_permittivity_tensor": [[3.5, 0, 0], [0, 3.5, 0], [0, 0, 3.46]], "born_charges_e": [{"site": "Cs1", "mean": 1.29, "tensor": [[1.47, 0, 0], [0, 1.47, 0], [0, 0, 0.93]]}, {"site": "Cs2", "mean": 1.33, "tensor": [[1.23, 0, 0], [0, 1.23, 0], [0, 0, 1.52]]}, {"site": "Sb", "mean": 4.45, "tensor": [[4.41, 0, 0], [0, 4.41, 0], [0, 0, 4.54]]}, {"site": "Cl1", "mean": -1.65, "tensor": [[-0.65, 0, 0], [0, -2.64, -1.78], [0, -1.14, -1.65]]}, {"site": "Cl2", "mean": -1.32, "tensor": [[-1.65, 0.6, -0.81], [0.6, -0.96, 0.47], [-0.9, 0.52, -1.35]]}]}, "ground_state": {"method": "r²SCAN+rVV10", "program": "dft", "energy_above_hull_meV_per_atom": 0, "magnetic_order": "none"}, "run_times": {"this_property": ["HSE06 single point (14 atoms, 18 k-points): 12 s on 16 vCPUs (AMD EPYC).", "HSE06 DFPT permittivity and Born charges with their ground state (14 atoms, 18 k-points, further k-points of its own for the field's response): 64 s on 32 vCPUs (Intel Xeon).", "Together these used 37 vCPU-minutes."]}}